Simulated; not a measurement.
{"formula": "Ag4InGa2", "space_group": "Cmmm", "property": "optical response and colour of a metal", "method": {"name": "r²SCAN", "program": "dft", "known_error": "In our tests on 21 metals, its reflectance near 633 nm missed the measured one by 4 percentage points in the median, but by 19 to 28 in copper, TiN and AuAl₂, and in an earlier test by 38 in VN."}, "notes": ["The spectrum is that of independent particles, without local fields or spin–orbit coupling. The free electrons' damping isn't calculated, but taken as 0.1 eV. The transitions between bands are smeared by 0.1 eV, and their lifetimes, which would smooth peaks and dips, are left out.", "A reflectance is a flat surface's at normal incidence, and the colour is that of its mirror reflection in daylight. They and ε are means over polarisations. The film is free-standing and has that mean ε, and the sunlight is AM1.5G. The sphere is far smaller than the wavelength, and a value for a range is a mean over photon energy.", "r²SCAN puts the filled d bands of Ag too high, so any transitions from them begin too low, in a true metal by some tenths of an eV.", "The lowest plasmon is taken as the first energy at which ε₁ rises through zero with an ε₂ under 2, or under 5 if that zero is sharp. The strongest peak of energy loss can lie far higher. Over 8 eV ε₁ often grazes zero, so the plasmon can be many eV wide, and another zero could have counted. Its energy hasn't been tested against measurement."], "structure": {"cell": {"a": 8.918, "b": 9.986, "c": 2.938}, "sites": [["Ag", "4e", 0.25, 0.25, 0], ["Ag", "4h", 0.283, 0, 0.5], ["In", "2a", 0, 0, 0], ["Ga", "4j", 0, 0.3163, 0.5]], "relaxed_in": "r²SCAN", "starting_structure": "a calculated one from the Alexandria database"}, "values": {"unscreened_plasma_energy_of_free_electrons_eV": 7.22, "least_unscreened_plasma_energy_over_polarisations_eV": 6.95, "polarisation_of_plasmon_and_onset": "none, as they are those of the mean ε", "lowest_plasmon_eV": 11.18, "interband_onset_eV": null, "reflectance_percent": {"450 nm": 72, "550 nm": 73, "633 nm": 72, "650 nm": 72}, "permittivity_at_633_nm": {"ε1": -15, "ε2": 18}, "interband_ε2": {"0.5 eV": 61, "0.75 eV": 40, "1 eV": 34, "1.25 eV": 36, "1.5 eV": 27, "2 eV": 18, "3 eV": 8.6, "5 eV": 3.5}, "plasmonic_quality_−ε1/ε2_at_633_nm": 0.84, "colour_CIELAB": {"L*": 88, "a*": -1, "b*": 0, "C*": 1}, "sunlight_absorbed_by_an_opaque_piece_percent": 23, "daylight_through_a_10_nm_film_percent": 21, "width_of_hyperbolic_range_eV": 0.0, "absorption_of_a_small_sphere_in_water_um2_per_um3": {"400 to 700 nm": 12, "700 to 1350 nm": 2.9}, "mean_interband_ε2_from_800_to_2500_nm": 38}, "ground_state": {"method": "r²SCAN", "program": "dft", "energy_above_hull_meV_per_atom": 63, "magnetic_order": "none"}, "notes_on_the_results": {"notes": ["The free electrons' plasma energy is 7.22 eV (7.0 along a, 7.0 along b and 7.7 along c). With the transitions between bands, the lowest plasmon lies at 11.18 eV, where the mean ε₁ rises through zero and ε₂, with the free electrons' part, is 1.2.", "The mean ε₂ of the transitions between bands is already over 1 at 0.3 eV, the lowest energy that is looked at, so no onset is given. A clear window, in which it stays under 1 just above the plasmon, is looked for only where the plasmon lies under 5 eV.", "At 633 nm, by axis, ε is −8.3 + 23i along a, −12 + 18i along b and −26 + 14i along c. Depending on the polarisation, it reflects 64% along a, 67% along b and 84% along c, a contrast of 21 points by the unrounded values.", "The absorption of a small sphere of it in water has no strong, clear peak between 0.5 and 5 eV, but rises to 143 μm² per μm³ by 5 eV. The sphere's plasmon needs ε₁ near −3.5 and a small ε₂."]}, "run_times": {"this_property": ["r²SCAN single point with independent-particle optics (7 atoms, 450 k-points, 225-point k-mesh for the optics, 98 bands, k·p interpolation between the k-points): 58 s on 4 vCPUs (AMD EPYC)."]}}